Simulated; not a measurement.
{"material": "amorphous Zr₆₆Si₁₅Al₁₀Ti₉ oxide", "nominal_atomic_percent": {"Al": 3.39, "O": 66.1, "Si": 5.08, "Ti": 3.05, "Zr": 22.37}, "how_its_cells_were_made": "The learned potential PET-MAD-S 1.6 cooled 6 melts of about 101 atoms (starting temperature 3300 to 4100 K) at 73 to 90 K/ps, with its pressure corrected to DFT's, to 45% of their starting temperature, and then to 300 K in a few ps. VASP, in r²SCAN+rVV10 without spin, then relaxed each glass's atoms and volume at 0 K. Springs kept the hot anions from pairing. So fast a quench leaves more disorder than a real glass has, and the composition may really crystallise or unmix.", "cells": 6, "density": {"method": "The volume that VASP's r²SCAN+rVV10 gave after the learned potential's quench.", "known_error": "It was 4% from the measured density (root mean square) in 45 oxide glasses and dense films.", "g_per_cm3": 4.67}, "thermal_conductivity": {"method": "Calculated by the harmonic theory of Allen and Feldman, in r²SCAN+rVV10 without spin, by our plane-wave PAW DFT code. That relaxed each cell's atoms again at its volume, to 0.003 eV/Å, and found its force constants by perturbation theory, at 500 eV and Γ. They were interpolated to 4×4×4 wavevectors, with the long-ranged forces of the Born charges. A mode's diffusivity sums its couplings to the others by the heat flux, and we gave that sum's delta function a Gaussian's standard deviation of 1.2 to 1.3 meV, which is four spacings of the lower half of the modes. The modes have Bose–Einstein statistics, and the structure is frozen at every temperature. Anharmonicity, the long free paths of sound waves, any electrons' heat and a film's interfaces are left out.", "known_error": "It usually reads low, and it failed its check on films. For about 55 bulk oxide glasses at room temperature, it gave a median 0.8 of the measured value, and 0.65 to 1.1 for eight in ten. About a quarter of those were measured as diffusivities, which we multiplied by our own heat capacities. For 19 oxide and nitride films the median was 0.8 too, but that range was 0.5 to 1.6, and it predicted the changes between one laboratory's films no better than assuming none. In–Zn and In–Ga–Zn oxides read 0.45 to 0.75, and no oxide of Hf or Zr could be checked. Other temperatures are nearly unchecked, and the cold values can be much lower still, as Si₃N₄'s was at 100 K.", "numerical_tests": "In tests on three to fourteen oxide cells each, other k-points, a higher cutoff or HSE06 moved the value at 300 K by under 2%. Twice the atoms moved Al₂O₃'s by 2%, and SiO₂'s by −1 ± 8%. VASP's force constants, with our own sum, agreed within 3% in two cells.", "cautions": ["Some of these results are doubtful; see the notes after them."], "at_300_k_w_per_m_k": 0.965, "its_standard_error_over_the_cells": 0.02, "by_cell_at_300_k_w_per_m_k": {"1": 1.0, "2": 0.908, "3": 0.972, "4": 0.892, "5": 0.961, "6": 1.05}, "thermal_diffusivity_at_300_k_mm2_per_s": 0.402, "by_temperature_w_per_m_k": {"100 K": 0.463, "150 K": 0.656, "200 K": 0.796, "250 K": 0.894, "300 K": 0.965, "400 K": 1.05, "500 K": 1.1, "600 K": 1.13}, "notes_on_the_results": {"cautions": ["In cells 1 and 2, some interpolated modes away from Γ are imaginary, and are left out."]}}, "minimum_thermal_conductivity": {"method": "Cahill and Pohl's formula, for comparison, with the speeds of sound from Voigt's averages of VASP's r²SCAN+rVV10 elastic constants. For those a learned potential proposed how the ions follow a strain.", "known_error": "For about 75 oxides and nitrides, the value at 300 K was a median 1.0 times the measured one, and 0.7 to 1.6 for eight in ten. Such cells' Young's moduli average about a fifth under the measured ones, so the speeds are probably a tenth low.", "longitudinal_and_transverse_speeds_km_per_s": [5.93, 3.11], "at_300_k_w_per_m_k": 1.1, "at_high_temperature_w_per_m_k": 1.3}, "thermodynamics": {"method": "Our harmonic sums over the same r²SCAN+rVV10 modes of our DFT code, at constant volume.", "known_error": "They weren't checked against measurements. They leave out anharmonicity, expansion, the glass transition and the configurational entropy.", "heat_capacity_j_per_g_k": {"100 K": 0.189, "150 K": 0.302, "200 K": 0.393, "250 K": 0.462, "300 K": 0.514, "400 K": 0.582, "500 K": 0.623, "600 K": 0.648}, "vibrational_entropy_at_300_k_j_per_k_and_mole_of_atoms": 17.3, "zero_point_energy_mev_per_atom": 76.5}, "vibrations": {"method": "Our sums over the same harmonic r²SCAN+rVV10 modes and Allen–Feldman diffusivities of our DFT code, with the cells pooled. A participation ratio is 1 where all atoms share a mode's energy equally.", "known_error": "They weren't checked against measurements. In four cells of various glasses, VASP's wavenumbers agreed within about 5 cm⁻¹ (root mean square). So small a cell describes the lowest band poorly, and overstates a localised mode's participation ratio.", "columns": ["per cent of the modes", "their mean diffusivity in mm²/s", "per cent of the conductivity at 300 K", "their mean participation ratio at Γ", "per cent of the infrared intensity at Γ, by the Born charges of every cell"], "by_wavenumber_per_cm": {"0 to 100": [5.5, 0.84, 16.0, 0.29, 0.7], "100 to 200": [16.1, 0.509, 27.1, 0.36, 4.1], "200 to 300": [17.1, 0.406, 21.4, 0.44, 12.5], "300 to 400": [15.1, 0.321, 13.5, 0.44, 19.2], "400 to 500": [13.6, 0.289, 9.4, 0.37, 21.6], "500 to 600": [11.6, 0.278, 6.5, 0.33, 15.5], "600 to 700": [7.0, 0.289, 3.3, 0.28, 7.9], "700 to 800": [6.0, 0.241, 1.9, 0.21, 5.7], "800 to 900": [4.0, 0.145, 0.6, 0.1, 4.7], "900 to 1000": [2.8, 0.114, 0.2, 0.06, 4.9], "1000 to 1100": [1.2, 0.129, 0.1, 0.04, 2.9], "1100 to 1200": [0.1, 0.059, 0.0, 0.03, 0.3]}}, "dielectric_response": {"method": "Perturbation theory in r²SCAN+rVV10 by our DFT code, on a shifted 2×2×2 mesh, with the ions' part from the harmonic modes at Γ. One soft mode can dominate that part in a cell, so these are medians over every cell.", "known_error": "These weren't themselves checked against measurements. In 356 oxide cells both constants were a median 2% above those of a method in VASP, whose static constant erred by about 25% against measured oxides. That one was 1.6 to 1.8 times too high for five of nine films with much La or Zr, and only 0.4 to 0.6 of the four highest measured constants, those of Nb₂O₅, SrTa₂O₆, LaLuO₃ and a bismuth borate.", "electronic_dielectric_constant": 4.13, "static_dielectric_constant": 17.3, "mean_born_charges_e": {"Al": 3.05, "O": -2.35, "Si": 3.61, "Ti": 4.47, "Zr": 5.05}}, "run_times": ["r²SCAN+rVV10 relaxation, perturbation theory with a field and Allen–Feldman sums in our DFT code, 6 runs (100 to 103 atoms): 544 to 600 s each on 16 vCPUs (AMD EPYC)."]}